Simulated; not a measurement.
{"formula": "AgRhCl4", "space_group": "C2/m", "property": "refractive index and optical absorption", "method": {"name": "r²SCAN+rVV10 by independent particles, moved to HSE06's gap, without excitons, local fields, phonons or spin–orbit coupling", "program": "dft"}, "notes": ["The onsets share the error of HSE06's gap. In our tests on 13 compounds of Ru, Rh or Os without moments, to which it gave under 2.3 eV, HSE06's gap was always wider than the measured one, by 0.35 eV on average.", "Coordinates of k are in the reciprocal axes of the conventional cell.", "The remaining notes are on the crystal's structure and ground state.", "r²SCAN+rVV10 puts Cu's and Ag's filled d levels too high, so such a compound's gap is typically 1 to 2 eV too narrow, and can close."], "caution": "Some of these results are doubtful; see the notes after them.", "structure": {"cell": {"a": 10.988, "b": 3.526, "c": 6.916, "beta": 103.11}, "sites": [["Ag", "2a", 0, 0, 0], ["Rh", "2d", 0, 0.5, 0.5], ["Cl", "4i", 0.1197, 0, 0.4138], ["Cl", "4i", 0.3739, 0, 0.1759]], "relaxed_in": "r²SCAN+rVV10", "starting_structure": "a calculated one from the Alexandria database"}, "values": {"refractive_index_at_long_wavelengths": 2.23, "electronic_permittivity": 4.99, "refractive_index_at_589_nm": 2.45, "refractive_index_at_589_nm_by_polarisation": {"at 44° from c": 2.35, "along b": 2.4, "at 31° from a": 2.6}, "birefringence_at_long_wavelengths": 0.065, "birefringence_at_589_nm": 0.257, "abbe_number": null, "onset_of_direct_absorption_at_1_per_μm_eV": 2.3, "onset_above_band_gap_eV": 0.39, "onset_of_direct_absorption_at_10_per_μm_eV": 2.49, "direct_absorption_at_589_nm_per_μm": 0, "efficiency_of_an_ideal_solar_cell_0.5_μm_thick_by_direct_absorption_percent": 12.9}, "ground_state": {"method": "r²SCAN+rVV10", "program": "dft", "energy_above_hull_meV_per_atom": 41, "magnetic_order": "none"}, "notes_on_the_results": {"notes": ["The shift to HSE06's gap, of 1.24 eV, is probably set by d or f levels. It would then be false for the other transitions, and this spectrum far from the real one.", "Every transition is moved up by 1.24 eV, which makes the least direct gap 2.30 eV, as in HSE06. The band gap in HSE06 is 1.91 eV, and without phonons nothing is absorbed between the two.", "The transition across r²SCAN+rVV10's least direct gap, at a point near k = (1, 0.34, −0.49), is weak: its Kane energy 2|p|²/m is 0.11 eV, as a mean over polarisations. No transition at that point up to 3.0 eV higher has a mean Kane energy of 1 eV.", "Some polarisation reaches 1 per μm at 2.30 eV, and at 2.82 eV all of them do, a spread of 0.51 eV. The first polarisation lies at 24° from a and the last at 28° from c, 81° apart.", "Up to 9 eV, the mean ε₂, smoothed by 0.1 eV, has 7 peaks, of which the lowest in energy and the most prominent are 2.1 at 2.6 eV, 5.2 at 4.6 eV, 5.0 at 5.5 eV and 3.8 at 7.5 eV.", "The mean index rises by 0.1326 from 656 to 486 nm, for an Abbe number of 11.0, which doesn't count, since the crystal absorbs at or near those wavelengths.", "Sunlight (AM1.5G) offers 16.6 mA/cm² above the band gap of 1.91 eV, of which a film 500 nm thick on a mirror, with no reflection at its front, absorbs 8.8 by direct transitions. With only the radiative loss of a perfect absorber with that gap, a film's efficiency would be 12.9%. With so indirect a gap a real film also absorbs with a phonon's help, as silicon does, and could be far more efficient. That is as uncertain as the absorption near the edge.", "The shift exceeds the gap that it corrects, so the strength of the absorption near the edge is uncertain. Local fields would lower the index and the absorption most for light polarised perpendicular to its layers. In our tests on four layered semiconductors, that index less the one within the layers was 0.2 to 0.6 too high, so a large birefringence may be half the real one, and a small one many times too small or of the wrong sign."], "on_the_method": {"known_error": "In our test on pyrite, in which so large a shift was set by d levels, this method put the edge of absorption over 1 eV too high."}}, "run_times": {"this_property": ["HSE06 single point with band energies (6 atoms, 128 k-points, bands at 3 k-points): 22 s on 16 vCPUs (Intel Xeon).", "r²SCAN+rVV10 single point with independent-particle optics (6 atoms, 288 k-points, 144-point k-mesh for the optics, 63 bands, k·p interpolation between the k-points): 68 s on 4 vCPUs (Intel Xeon).", "r²SCAN+rVV10 single point with independent-particle optics (6 atoms, 288 k-points, 1 k-point for the optics, 15 empty bands): 32 s on 4 vCPUs (Intel Xeon).", "Together these used 13 vCPU-minutes."]}}